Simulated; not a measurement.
{"title": "HF replacing NH₂ on (*N)₂(*NH)Si(NH₂), with NH₃ as the proton's relay, on β-Si₃N₄(0001) with 6.0 NH₂ and 6.0 NH per nm²", "sort": "exchange of an end group", "process": "chemical etching, by neutral molecules or atoms in a vacuum, with no ions, light or solvent", "equation": "(*N)₂(*NH)Si(NH₂) + HF(g) + NH₃(g) → (*N)₂(*NH)SiF + NH₃(g) + NH₃(g)", "notation": "A star marks an atom that is bound to the rest of the solid, a dot a dangling bond, and (g) one molecule or atom in the gas.", "surface": "β-Si₃N₄(0001) with 6.0 NH₂ and 6.0 NH per nm².", "molecules": ["HF, hydrogen fluoride", "NH₃, ammonia"], "series": [{"series": "A molecule breaks one of a surface atom's bonds (the etchant: HF; the surface: β-Si₃N₄(0001) with 6.0 NH₂ and 6.0 NH per nm²; the site: 1; the bond: to NH₂; the atom's end groups: (NH₂); the atom's bonds to the solid: 3)", "what_changes": "the proton's relay", "here": "NH₃"}, {"series": "A molecule breaks one of a surface atom's bonds (the etchant: HF; the proton's relay: NH₃; the atom's end groups: (NH₂); the atom's bonds to the solid: 3; the kind of bond: an end group's)", "what_changes": "the surface and its site", "here": "β-Si₃N₄(0001) with 6.0 NH₂ and 6.0 NH per nm²; site 1; (*N)₂(*NH)Si(NH₂); bond to NH₂"}], "method": {"slab": "The slab was cut from the bulk crystal, with five atomic planes. Its lowest layers are held at the bulk's places, and their cut bonds are capped with H. Its top was annealed with the learned potential PET-MAD-S 1.6, and r²SCAN+rVV10 then chose among several forms. For this record DFT relaxed all but the 60 held atoms of the slab's 159 (Si₄₅N₆₉H₄₅), in a periodic cell of 13.16 by 13.16 Å at 120° (1.50 nm²) that is 25 Å high.", "dft": "Plane-wave PAW DFT, with a cutoff of 570 eV (around which the plane waves fade out), the Γ point alone, Gaussian smearing of 0.01 eV and a dipole correction. Each gas is one molecule in a box, at the same cutoff. Structures were converged on r²SCAN+rVV10's own forces, to 0.03 eV/Å unless a doubt says otherwise, by our optimiser, in which a learned potential only chooses the next point. Each energy is then a single point with a search for lower electronic states, magnetic ones included. The values in HSE06-D3(BJ), rev-vdW-DF2, RPBE and ωB97M-V are such single points on r²SCAN+rVV10's structures, and not those methods' own minima or saddles. RPBE has no dispersion term, so can put a state that dispersion binds, as it does a large adsorbed molecule, far too high.", "search": "Paths were searched with the potential PET-MAD (PET-MAD-S 1.6, learned from r²SCAN without spin), with D3(BJ) added. From 1 choice of reacting atoms it relaxed 297 poses with the bonds half made, tried to climb from 17 of them to saddles, and drove the bonds from 78 other starts, and found 2 paths, repeats included. 2 of the lowest paths were then tried in DFT. A path, or another reaction altogether, may exist. Beside those counts, a second search from 23 new starts, with another learned potential, offered DFT one further path. The lowest product was also sought by a second search, from new starts.", "zero_point_terms": "They are harmonic, from the vibrations of 14 atoms at and around the reacting bonds, with all the others held.", "warnings": "The optimiser's points go through the program's interface for dynamics, which can warn of a trajectory's energy whenever the search jumps to an unrelated structure. A real change of electronic state at a given structure shows against its single point, and is then listed as a doubt."}, "known_errors": ["Where 17 saddles from the same search were set against experiments, mostly for small molecules on silicon and metals, r²SCAN+rVV10's energy from the gas was off by 0.38 eV on average (70% of their mean size), and too low in 16. Against seven measured activation energies of eliminations from silanes, halodisilanes and germanes in the gas, r²SCAN+rVV10 with zero-point terms was off by 0.18 eV on average (8%), and missed our mark on the changes between like reactions (0.28 eV off, or about 100% of their mean size). On those molecules ωB97M-V (7%) and CCSD(T) (5%) met our marks. The highest step of one atom's removal didn't predict the measured activation energies of eight whole etches of Si and SiO₂, and missed our mark. Three of those, all by halogens or their atoms, had a stage for which no path to a stable product was found, and the other five were off by 0.8 eV on average (about 80%).", "In a random 44 steps with a whole barrier, a harder search from another seed moved that by a mean 0.04 eV (3%), and lowered no highest saddle by over 0.05 eV, but in two it found only a barrier 0.3 or 0.5 eV (5 or 48%) higher. Of eight with a partial or stray path, it lowered one by 1.05 eV (75% of those barriers' mean). Of 11 with no barrier, it gave a saddle in one. ", "Energies are electronic ones, extrapolated to no smearing, with no zero-point, thermal or entropy terms and no spin–orbit coupling. They hold for this slab and coverage, and the slab's size wasn't varied for this case."], "doubts": ["The crystal's own narrow channels run straight through the slab, to its held back."], "reacting_bonds": {"mechanism_searched": "The reacting Si atom gains F, and the N atom from which it parts gains H. The proton goes by way of NH₃, which takes it and gives up one of its own.", "where_the_product's_search_began": "by a relay", "bonds_to_form": ["Si85–F160", "N162–H161", "N133–H163"], "bonds_to_break": ["F160–H161", "N162–H163", "Si85–N133"]}, "outcome": "No path for this step was found, so the barrier is unknown. The search ended thus: “It reacted in another way first.” The product is the lowest that a separate search with the potential found, relaxed by DFT.", "values": [{"quantity": "barrier", "definition": "No path was found.", "eV": null}, {"quantity": "adsorption energy", "definition": "The energy of the adsorbed complex less that of the reactants apart. It's negative where the gas binds, before it reacts. Only places near the reacting sites were searched.", "eV": {"r²SCAN+rVV10": -1.23, "HSE06-D3(BJ)": -1.17, "rev-vdW-DF2": -1.16, "RPBE": -0.66, "ωB97M-V": -1.07}, "agreement": "The slab's 4 methods with dispersion agree on the sign, and span 0.16 eV, or 13% of r²SCAN+rVV10's value. RPBE, without dispersion, has the same sign as r²SCAN+rVV10.", "zero_point_term_to_add_eV": {"r²SCAN+rVV10": 0.17}}, {"quantity": "reaction energy", "definition": "The energy of the products apart less that of the reactants apart. It's negative where the step releases energy.", "eV": {"r²SCAN+rVV10": -1.04, "HSE06-D3(BJ)": -0.9, "rev-vdW-DF2": -0.95, "RPBE": -1.14, "ωB97M-V": -0.99}, "agreement": "The slab's 4 methods with dispersion agree on the sign, and span 0.14 eV, or 13% of r²SCAN+rVV10's value. RPBE, without dispersion, has the same sign as r²SCAN+rVV10.", "zero_point_term_to_add_eV": {"r²SCAN+rVV10": 0.03}}], "states": {"about": "All of these are r²SCAN+rVV10's, unless a key names another method. An atom's number is its place in the cell, and a bonded neighbour is any atom within about 1.3 times the sum of the covalent radii, which at a saddle can be a mere contact. Energies count from the surface before the step, with any arriving gas far away. Stiff vibrations are the harmonic ones above 1300 cm⁻¹, of the atoms around the reacting bonds alone. A slab's gap and edges are those of the whole thin slab at its k-points, surface states and underside included, so they aren't the material's own. Where a molecule has no bound empty level, its LUMO is a state of its box. The dipole is the whole cell's, and is positive where its positive end is on top.", "in_order": [{"state": "the surface before the step", "is": "a minimum", "lengths_Å": {"Si85–N133": 1.73}, "stiff_vibrations_per_cm": [1535, 3418, 3527, 3625], "bonded_neighbours_Å": {"Si85": "N99 1.71, N94 1.73, N133 1.73, N79 1.73", "N133": "H139 1.01, H136 1.01, Si85 1.73"}, "bader_charges_e": {"Si85": 3.22, "N133": -1.57}, "gap_eV": {"r²SCAN+rVV10": 3.73, "HSE06-D3(BJ)": 4.21}, "band_edges_from_the_vacuum_eV": {"r²SCAN+rVV10": {"highest_filled": -4.25, "lowest_empty": -0.52}, "HSE06-D3(BJ)": {"highest_filled": -4.84, "lowest_empty": -0.63}}, "dipole_e_Å": 0.76}, {"state": "the first arriving gas", "is": "a molecule of HF", "lengths_Å": {"F160–H161": 0.92}, "stiff_vibrations_per_cm": [4095], "bonded_neighbours_Å": {"F160": "H161 0.92", "H161": "F160 0.92"}, "bader_charges_e": {"F160": -0.72, "H161": 0.72}, "homo_lumo_gap_eV": {"r²SCAN+rVV10": 9.73, "HSE06-D3(BJ)": 10.74}}, {"state": "the second arriving gas", "is": "a molecule of NH₃", "lengths_Å": {"N162–H163": 1.01}, "stiff_vibrations_per_cm": [1670, 1671, 3475, 3592, 3594], "bonded_neighbours_Å": {"N162": "H165 1.01, H163 1.01, H164 1.01", "H163": "N162 1.01"}, "bader_charges_e": {"N162": -1.05, "H163": 0.35}, "homo_lumo_gap_eV": {"r²SCAN+rVV10": 6.23, "HSE06-D3(BJ)": 6.76}}, {"state": "the adsorbed complex", "is": "a minimum off the path, the lowest that was found with the gas whole, which may lie at another site", "energy_eV": -1.23, "lengths_Å": {"N162–H161": 1.46, "F160–H161": 1.03, "N162–H163": 1.03, "H163–N133": 2.0, "F160–H146": 2.11}, "bonded_neighbours_Å": {"N133": "H136 1.01, H139 1.01, Si85 1.74", "H146": "N142 1.01", "F160": "H161 1.03", "H161": "F160 1.03", "N162": "H165 1.01, H164 1.01, H163 1.03", "H163": "N162 1.03"}, "bader_charges_e": {"N133": -1.57, "H146": 0.43, "F160": -0.8, "H161": 0.68, "N162": -1.14, "H163": 0.45, "sum over the atoms from the gas": -0.04}, "gap_eV": {"r²SCAN+rVV10": 3.81, "HSE06-D3(BJ)": 4.3}, "dipole_e_Å": 0.52}, {"state": "the surface after the step", "is": "a minimum", "lengths_Å": {"Si85–F160": 1.61}, "stiff_vibrations_per_cm": [3403], "bonded_neighbours_Å": {"Si85": "F160 1.61, N99 1.70, N94 1.71, N79 1.72", "F160": "Si85 1.61"}, "bader_charges_e": {"Si85": 3.26, "F160": -0.89}, "gap_eV": {"r²SCAN+rVV10": 3.89, "HSE06-D3(BJ)": 4.38}, "band_edges_from_the_vacuum_eV": {"r²SCAN+rVV10": {"highest_filled": -4.43, "lowest_empty": -0.54}, "HSE06-D3(BJ)": {"highest_filled": -5.02, "lowest_empty": -0.65}}, "dipole_e_Å": 0.61}, {"state": "the first leaving gas", "is": "a molecule of NH₃", "lengths_Å": {"N133–H163": 1.01}, "stiff_vibrations_per_cm": [1670, 1671, 3474, 3593, 3595], "bonded_neighbours_Å": {"N133": "H139 1.01, H136 1.01, H163 1.01", "H163": "N133 1.01"}, "bader_charges_e": {"N133": -1.05, "H163": 0.35}, "homo_lumo_gap_eV": {"r²SCAN+rVV10": 6.23, "HSE06-D3(BJ)": 6.76}}, {"state": "the second leaving gas", "is": "a molecule of NH₃", "lengths_Å": {"N162–H161": 1.01}, "stiff_vibrations_per_cm": [1669, 1669, 3474, 3591, 3592], "bonded_neighbours_Å": {"H161": "N162 1.01", "N162": "H161 1.01, H165 1.01, H164 1.01"}, "bader_charges_e": {"H161": 0.35, "N162": -1.05}, "homo_lumo_gap_eV": {"r²SCAN+rVV10": 6.23, "HSE06-D3(BJ)": 6.76}}]}, "structures": {"about": "Positions in Å of the reacting groups and the atoms that hold them, with the vacuum along +z. The minima and saddles are r²SCAN+rVV10's. The slab is periodic in its plane, so two bonded atoms may be printed a cell apart.", "the surface before the step": "N79 1.95 1.38 11.56; Si85 1.54 2.21 13.02; N94 2.19 3.80 13.18; N99 -0.16 2.42 12.94; N133 2.10 1.38 14.43; H136 2.03 1.91 15.28; H139 1.79 0.42 14.56", "the surface after the step": "N79 1.97 1.39 11.54; Si85 1.54 2.23 12.97; N94 2.19 3.80 13.17; N99 -0.15 2.40 12.95; F160 2.03 1.41 14.26"}, "run_times": ["search for the step's paths with the learned potential PET-MAD and D3(BJ), 2 runs (165 atoms): 11,240 to 36,720 s each on 16 vCPUs (AMD EPYC).", "starts for a second search with the learned potential PET-MAD and D3(BJ), 2 runs (165 atoms): 452 to 504 s each on 8 vCPUs (AMD EPYC).", "searches for saddles and their ends with a learned potential, and not DFT, 2 runs (165 atoms): 160 to 248 s each on one shared H100.", "single points on a second search's paths with the learned potential PET-MAD and D3(BJ), 2 runs (165 atoms): 150 to 234 s each on 4 vCPUs (AMD EPYC).", "r²SCAN+rVV10 relaxation, with the learned potential PET-MAD choosing the steps, 12 runs (157 to 165 atoms): 33 to 111 s each on 16 vCPUs (AMD EPYC, Intel Xeon).", "r²SCAN+rVV10 single point, with a search for lower electronic states, 12 runs (157 to 165 atoms): 47 to 210 s each on 16 vCPUs (AMD EPYC, Intel Xeon).", "r²SCAN+rVV10 relaxation of a molecule in the DFT code, with the learned potential PET-MAD choosing the steps, 6 runs (2 to 4 atoms): 11 to 23 s each on 8 vCPUs (AMD EPYC).", "r²SCAN+rVV10 single point of a molecule in the DFT code, with a search for lower electronic states, 6 runs (2 to 4 atoms): 17 to 22 s each on 8 vCPUs (AMD EPYC).", "r²SCAN+rVV10 search for saddles and their ends in the DFT code, with the learned potential PET-MAD choosing the steps, 2 runs (165 atoms): 2,210 to 3,332 s each on 16 vCPUs (AMD EPYC).", "search for the lowest product with the learned potential PET-MAD and D3(BJ), 2 runs (161 to 165 atoms): 276 to 442 s each on 16 vCPUs (AMD EPYC, Intel Xeon).", "first guesses at the step's saddles with the learned potential PET-MAD and D3(BJ) (161 atoms): 497 s on 16 vCPUs (Intel Xeon).", "relaxations with a learned potential, and not DFT (157 atoms): 25 s on one shared H100.", "checks of the proposed structures with the learned potential PET-MAD and D3(BJ) (161 atoms): 54 s on 8 vCPUs (AMD EPYC).", "rev-vdW-DF2 single point of a molecule in the DFT code, with a search for lower electronic states, 4 runs (2 to 4 atoms): 9 to 15 s each on 8 vCPUs (AMD EPYC).", "RPBE single point of a molecule in the DFT code, with a search for lower electronic states, 4 runs (2 to 4 atoms): 6 to 8 s each on 8 vCPUs (AMD EPYC).", "HSE06-D3(BJ) single point of a molecule in the DFT code, with a search for lower electronic states, 4 runs (2 to 4 atoms): 10 to 19 s each on 8 vCPUs (AMD EPYC).", "ωB97M-V single point of a molecule in the DFT code, with a search for lower electronic states, 4 runs (2 to 4 atoms): 30 to 50 s each on 8 vCPUs (AMD EPYC).", "rev-vdW-DF2 single point, with a search for lower electronic states, 4 runs (157 to 165 atoms): 31 to 64 s each on 16 vCPUs (AMD EPYC).", "RPBE single point, with a search for lower electronic states, 4 runs (157 to 165 atoms): 23 to 42 s each on 16 vCPUs (AMD EPYC).", "HSE06-D3(BJ) single point, with a search for lower electronic states, 3 runs (157 to 165 atoms): 13 to 17 s each on one H200.", "ωB97M-V single point, with a search for lower electronic states, 2 runs (159 to 165 atoms): 26 to 32 s each on one H200.", "ωB97M-V single point, with a search for lower electronic states, 2 runs (157 to 165 atoms): 27 to 29 s each on one H100.", "r²SCAN+rVV10 force constants by finite differences in the DFT code, 4 runs (157 to 165 atoms): 265 to 1,270 s each on 16 vCPUs (AMD EPYC, Intel Xeon).", "r²SCAN+rVV10 force constants by finite differences in the DFT code, 4 runs (2 to 4 atoms): 25 to 96 s each on 8 vCPUs (AMD EPYC, Intel Xeon).", "HSE06-D3(BJ) single point, with a search for lower electronic states (165 atoms): 16 s on one H100."]}